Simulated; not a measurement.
{"film": "amorphous In–Ga–Zn oxide (In:Ga:Zn = 1:3:6)", "defect": "one added Cl", "series": "Added Cl atoms in amorphous In–Ga–Zn oxide (In:Ga:Zn = 1:3:6), from site to site", "method": "Plane-wave PAW DFT in our DFT code, at the one k-point (¼, ¼, ¼) and at the film's own fixed lattice. r²SCAN found the structures, with the middle of a smooth cutoff at 330 eV in the searches and then at 540 eV. HSE06, DD-PBE0 and HISS are single points at those structures, at 510 eV. DD-PBE0 has 1/ε∞ = 0.288 of exact exchange, by the film's calculated ε∞, and HISS is a double range-separated hybrid. An even number of electrons was relaxed without spin, and then tested for a lower magnetic state in r²SCAN, but not in the hybrids. \"HSE06, relaxed\" is no single point, but has each structure converged again in HSE06. At each charge DFT relaxed starting structures about the site. Where a first round of those gave a form of the wanted sort, with an even number of electrons, a learned potential proposed more. The lowest form of that sort was taken, which needn't be the lowest in the cell. Where hops were searched, it then settled, step by step, into any lower minimum that it reaches with its charge kept, either over less than 0.2 eV or, if that minimum is no hop away, by a way no higher than its lowest hop. The film wasn't annealed about it. Only the ion Cl⁻ was searched, between the film's atoms or in the place of an O that it pushes out. The first starts lay within about 3.5 Å of the chosen O, and were followed wherever they relaxed to. A formation energy has the Fermi level at the same method's conduction edge, counts Cl from ½Cl₂ at rest, and has Kumagai and Oba's correction for a charge's images. The edges are from a 2×2×2 mesh through Γ. Electrons that spread over more than a quarter of the atoms are the band's, and give no value. Atoms' charges and spins, lengths and harmonic wavenumbers are r²SCAN's, the last with all but the defect's own atoms held. A free energy adds the ideal gases, those atoms' modes and an O₂'s spin states, less the chosen O's three modes for each O of the film that those atoms include or replace, and no other change in the film's vibrations or edges. To see whether the glass itself had relaxed, each of r²SCAN's forms was undone and relaxed, which can miss a gain. A form one hop away wasn't, and may include one. It's the end of a hop that was recorded, and others may end lower. In, Ga and Zn count as bonded to O, F or N within 2.65, 2.35 and 2.5 Å, and to Cl within 0.35 more. Two anions are bonded within 2.1 Å, or 2.3 with Cl. A metal's count of O leaves out an added O₂. Its bond to O is broken or made if it passes that length by 0.15 Å on both sides. Coordinates are in Å from the middle of the defect's anions, or from the O that has most of a lone hole, as are a form's distances to the chosen site and to other forms. The film's change leaves out any atom that is added or taken out, with its bonds.", "film's_making": "The film is modelled by 8 cubic, periodic and stoichiometric cells of 154 atoms, with no surface and no hydrogen of their own. A learned potential cooled each from a melt, at 10 K/ps from 1,900 to 700 K, at no pressure. r²SCAN relaxed the cells to zero pressure, though a cube keeps a shear stress of about 1 GPa, and aged them: it put a vacancy (neutral, and +2) or a proton at each O, or a hydride beside each metal atom, relaxed, undid that and relaxed again, and kept any form that was over 0.04 eV lower with no O–O or metal–metal bond. A wider search can still find lower ones. A sputtered or ALD film isn't made so, and its structure may differ.", "known_errors": "At 30 sites of ten such defects in three compositions, r²SCAN's search was repeated with up to twice the starts and other random shakes. Of their 55 forms, 51 kept their energy within 0.05 eV. The other four differed by 0.3 to 0.5 eV (20 to 35% of r²SCAN's mean gap), two each way, so a search can miss a lower form. In cells four times as large, relaxed again in r²SCAN at the lower cutoff and with no new search, 55 formation energies moved by 0.13 eV, and 39 levels by 0.12 (root mean squares; both about 9% of that gap). Those of charged added O, of two holes and of two trapped electrons moved by up to 0.5. At the same structures, 16 r²SCAN levels differed in VASP by 0.04 eV, and 47 formation energies by 0.08 (root mean squares; 3 and 6% of that gap).", "lab_check": "No energy or level of this defect in an amorphous film was compared with a measurement, so those and their trends with composition are unchecked. In crystals, the enthalpies of making ZnCl₂, GaCl₃ and InCl₃ from their metals' oxides and Cl₂, with O₂ given off, were compared with measured ones, at 298 K and with r²SCAN's harmonic modes. HSE06's were 0.06 eV off for each Cl (a root mean square; 25% of these small enthalpies), within our bar of 0.2 eV, r²SCAN's 28%, DD-PBE0's 24% and HISS's 9%. HSE06's changes between metals were off by 12% of the measured changes, within our bar of 50%. None has dispersion, which would lower these open crystals, so errors may cancel there. HSE06's gap of amorphous InGaZnO₄ is 21% under measured ones, and DD-PBE0's and HISS's are 8 to 9% over.", "cell": {"atoms": "In7 Ga21 Zn42 O84", "side_Å": 12.38, "film's_density_g/cm³": 5.44}, "site": "cell 2, site 80, an O that was chosen at random, apart from its cell's others", "cell's_gap_eV": {"r²SCAN": 1.45, "HSE06": 2.64, "DD-PBE0": 3.71, "HISS": 3.54, "HSE06, relaxed": 2.67}, "calculated_static_permittivity_in_the_correction": 11.7, "charges": [{"charge": "−1", "starting_structures": "45", "it_is": "a chloride ion", "its_anions": [{"atom": "Cl", "its_metals_(and_how_many_O_each_has)": "Zn at 2.28 Å (3 O), Zn at 2.34 Å (4 O)", "Bader_charge_e": -0.66}], "from_the_chosen_site_Å": 3.11, "film's_change": {"furthest_move": "O by 3.20 Å", "move_over_0.5_Å": "3 O, 1 In and 1 Zn", "bonds_broken": "6 Zn–O", "bonds_made": "1 In–O and 9 Zn–O"}, "atoms_within_3.5_Å_xyz": "Cl 0.00 0.00 0.00; Zn 2.08 0.00 0.91; Zn 0.13 -0.79 -2.20; Zn -2.61 -1.11 -0.73; O -2.88 0.76 -0.57; O -0.63 0.32 3.02; O -1.38 -2.17 -1.84; O -0.61 2.80 -1.33; O -0.27 -3.01 1.15; In -1.30 -1.65 2.46; O 1.93 -1.45 2.18; O -1.01 0.46 -3.12; Zn -2.13 1.70 -2.02; O 2.28 1.63 1.95; O 1.73 0.70 -2.88", "its_own_atoms'_wavenumbers_cm⁻¹": [280, 200, 131], "formation_energy_eV": {"r²SCAN": -1.01, "HSE06": -0.86, "DD-PBE0": -1.39, "HISS": -1.42, "HSE06, relaxed": -0.89}, "of_which_the_images'_correction_in_r²SCAN_eV": 0.1, "to_add_for_a_free_energy_eV": {"against": "1 bar of Cl₂", "100 °C": 0.34}}], "note_on_the_runs": "A run of rough relaxations has up to four, with the time of all and the steps of the longest.", "run_times": ["rough r²SCAN relaxations of a search, in our DFT code, 13 runs (154 to 155 atoms): 49 to 1,576 s each on 4 vCPUs (AMD EPYC, Intel Xeon).", "relaxations with a learned potential, and not DFT (155 atoms): 6 s on one shared H100.", "r²SCAN relaxation and single point, in our DFT code (155 atoms): 132 s on 8 vCPUs (AMD EPYC).", "single points in HSE06, DD-PBE0, HISS, with the search for lower states, in our DFT code (155 atoms): 40 s on one H100.", "HSE06 relaxation and single point, in our DFT code (155 atoms): 26 s on one H100.", "r²SCAN force constants by finite differences, in our DFT code, 2 runs (154 to 155 atoms): 166 to 187 s each on 8 vCPUs (AMD EPYC).", "the molecule Cl₂ in each method, with its modes, in our DFT code (2 atoms): 319 s on 8 vCPUs (Intel Xeon).", "rough r²SCAN relaxations of a search, in our DFT code (154 atoms): 44 s on 8 vCPUs (AMD EPYC).", "r²SCAN relaxation and single point, in our DFT code (154 atoms): 11 s on one H200.", "single points in HSE06, DD-PBE0, HISS, with the search for lower states, in our DFT code (154 atoms): 33 s on one H200.", "HSE06 relaxation and single point, in our DFT code (154 atoms): 37 s on one H200.", "single points in r²SCAN, HSE06, DD-PBE0, HISS, with the search for lower states, in our DFT code (154 atoms): 103 s on one H200.", "single points in HSE06, with the search for lower states, in our DFT code (154 atoms): 30 s on one H200."]}